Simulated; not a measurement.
{"formula": "IrZn3", "space_group": "Pmmn", "property": "electric field gradients and quadrupole couplings", "method": {"name": "r²SCAN", "program": "dft", "known_error": "These runs use's own PAW data, which differ from the ground state's."}, "notes": ["The gradients are for atoms at rest. Vzz is the tensor's principal value of largest size. A coupling is the size of eQVzz/h, for the isotope's tabulated quadrupole moment Q (Stone, IAEA, INDC(NDS)-0833, 2021). A site's number counts its element's sites in the structure's order.", "Spin–orbit coupling is left out, which can move the gradients at and beside Ir. In our tests it moved some heavy elements' by next to nothing, and Bi's in Bi₂Se₃ by over half."], "caution": "Some of these results are doubtful; see the notes after them.", "structure": {"origin_choice": 2, "cell": {"a": 4.285, "b": 5.287, "c": 4.827}, "sites": [["Ir", "2a", 0.25, 0.25, 0.1723], ["Zn", "2b", 0.25, 0.75, 0.138], ["Zn", "4e", 0.25, 0.0061, 0.6605]], "relaxed_in": "r²SCAN", "starting_structure": "a calculated one from the Open Quantum Materials Database"}, "values": {"sites": {"Ir": {"Vzz_1e21_V_per_m2": -4.52, "asymmetry": 0.45, "Vzz_axis": "along c", "isotope": "191Ir", "quadrupole_coupling_size_MHz": 89.1, "highest_NQR_line_MHz": 46.0}, "Zn1": {"Vzz_1e21_V_per_m2": 5.33, "asymmetry": 0.29, "isotope": "67Zn", "quadrupole_coupling_size_MHz": 15.7, "highest_NQR_line_MHz": 4.65}, "Zn2": {"Vzz_1e21_V_per_m2": 3.83, "asymmetry": 0.66, "isotope": "67Zn", "quadrupole_coupling_size_MHz": 11.3, "highest_NQR_line_MHz": 3.16}}}, "ground_state": {"method": "r²SCAN", "program": "dft", "energy_above_hull_meV_per_atom": 9, "magnetic_order": "none"}, "notes_on_the_results": {"notes": ["By Löwdin's projections in the DFT code, Ir's d orbitals hold 8.65 electrons, and dxy + dx²−y² − (dxz + dyz)/2 − dz² is +0.04, with z along the axis of Vzz. These counts move charge from anions to cations, so they compare only between sites with like neighbours, and to about 0.03 electron. A positive imbalance makes Vzz more positive, but uneven p orbitals, which aren't counted, often outweigh it.", "The gradient at Ir is less sure than the known error says.", "At Zn1 and Zn2, a coarser mesh of k-points may change the gradient by up to a quarter, or by 0.04 × 10²¹ V/m² where it is small."]}, "run_times": {"this_property": ["r²SCAN single point with electric field gradients (8 atoms, 3,432 k-points): 64 s on 4 vCPUs (Intel Xeon).", "r²SCAN single point with electric field gradients on a coarser k-mesh as a check (8 atoms, 1,760 k-points): 30 s on 4 vCPUs (Intel Xeon).", "r²SCAN single point (8 atoms, 784 k-points): 25 s on 4 vCPUs (AMD EPYC).", "Together these used 7.9 vCPU-minutes."]}}